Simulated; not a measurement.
{"formula": "Ag2TeSe2S", "space_group": "Cc", "property": "relaxed structure and formation energy", "method": {"name": "r²SCAN+rVV10", "program": "dft"}, "notes": ["The values with spin–orbit coupling rest on a further run, with no atom moved. All the others leave it out.", "The hull is built from a list of measured and predicted phases of these elements, in the same method. Most of those were relaxed by a learned potential and then loosely by DFT, which in a few left the potential's cell as it was.", "In our tests the cohesive energies of 22 transition metals missed by 0.4 eV per atom on average, and a compound carries its elements' errors in proportion.", "A label such as Ag1 counts that element's sites, in the structure's order.", "r²SCAN+rVV10 puts Cu's and Ag's filled d levels too high, so such a compound's gap is typically 0.6 to 1.1 eV too narrow, and can close."], "caution": "Some of these results are doubtful; see the notes after them.", "structure": {"cell": {"a": 6.878, "b": 11.941, "c": 7.111, "beta": 109.35}, "sites": [["Ag", "4a", -0.0087, 0.0714, -0.014], ["Ag", "4a", 0, 0.2633, 0.5], ["Te", "4a", -0.0012, 0.4154, 1.0071], ["Se", "4a", 0.2067, 0.244, 0.1808], ["Se", "4a", 0.2404, 0.102, 0.7061], ["S", "4a", 0.2353, 0.4462, 0.7063]], "relaxed_in": "r²SCAN+rVV10", "before_relaxation": {"source": "a calculated one from the Open Quantum Materials Database", "space_group": "Cc", "cell": {"a": 7.179, "b": 11.993, "c": 8.182, "beta": 115.79}, "sites": [["Ag", "4a", 0, 0.0472, 0], ["Ag", "4a", 0.0257, 0.2833, 0.4761], ["Te", "4a", 0.0361, 0.3974, 0.9914], ["Se", "4a", 0.2495, 0.2212, 0.1153], ["Se", "4a", 0.2941, 0.1245, 0.6492], ["S", "4a", 0.2751, 0.462, 0.6799]]}}, "values": {"formation_energy_eV_per_atom": -0.067, "energy_above_hull_meV_per_atom": 15, "cohesive_energy_eV_per_atom": 2.95, "band_gap_eV": 0.55, "gap_is_direct": false, "least_direct_gap_eV": 0.61, "density_g_per_cm3": 6.43, "volume_Å3_per_atom": 22.96, "magnetic_order": "none", "formation_energy_with_spin_orbit_eV_per_atom": -0.061, "band_gap_with_spin_orbit_eV": 0.46, "least_direct_gap_with_spin_orbit_eV": 0.5, "dimensions_of_bonding": 3, "is_polar": true, "nearest_neighbours_Å": {"Te–S": 2.42, "Te–Se": 2.57, "Ag–S": 2.64, "Ag–Se": 2.64}, "neighbours": {"Ag1": "2 S at 2.64 and 2.73 Å and 4 Se at 2.65 to 3.25 Å [AgS₂Se₄ octahedron, uneven bonds, angles 77 to 99°]", "Ag2": "4 Se at 2.64 to 3.06 Å and 2 S at 2.82 and 3.38 Å [AgSe₄S₂ octahedron, uneven bonds, angles 77 to 100°]", "Te": "1 S at 2.42 Å and 2 Se at 2.57 and 2.62 Å [TeSSe₂ trigonal pyramid]", "Se1": "1 Te at 2.57 Å and 4 Ag (2 at 2.65 to 2.73 and 2 at 3.06 to 3.25 Å)", "Se2": "1 Te at 2.62 Å and 4 Ag at 2.64 to 3.05 Å", "S": "1 Te at 2.42 Å and 4 Ag (3 at 2.64 to 2.82 and 1 at 3.38 Å)"}, "shortest_distances_of_other_pairs_Å": {"Ag–Ag": 3.94}, "lowest_mixture_of_other_formulas": [{"formula": "AgSe2", "space_group": "Pa-3", "share_of_atoms": 0.333, "formation_energy_eV_per_atom": -0.088, "structure_is_by_analogy": true}, {"formula": "Ag2TeS3", "space_group": "Cc", "share_of_atoms": 0.333, "formation_energy_eV_per_atom": -0.085, "structure_is_from": "the Materials Project"}, {"formula": "Ag2Se", "space_group": "P2_12_12_1", "share_of_atoms": 0.167, "formation_energy_eV_per_atom": -0.125, "structure_is_from": "the Materials Project"}, {"formula": "Te2Se", "space_group": "C2", "share_of_atoms": 0.167, "formation_energy_eV_per_atom": -0.019, "structure_is_from": "our own calculations"}], "energy_above_that_mixture_meV_per_atom": 15}, "notes_on_the_results": {"notes": ["DFT reaches this structure both by itself and after a learned potential has taken the relaxation's first steps. No distortion of lower symmetry was looked for, except any that an order of spins or orbitals brings, so the crystal may be unstable against one.", "With a gap as narrow as this crystal's, r²SCAN+rVV10 can put the wrong valley lowest, as it does in Ge.", "The crystal's relaxation moved far from the starting structure.", "Through its 4 Se and 2 S, each Ag shares edges with 7 Ag and 1 Te, and corners with 4 Ag (Ag–S/Se–Ag 162 to 170°) and 4 Te. Through its 2 Se and 1 S, Te shares edges with 2 Ag, and corners with 8 Ag.", "The formation energy is relative to fcc Ag, trigonal Te, trigonal Se and orthorhombic S₈.", "Another structure of this formula, one from OQMD in space group Cc too but with its atoms arranged differently, lies 12 meV per atom below the crystal. That structure has a formation energy of −0.078 eV per atom and 23.7 Å³ per atom, and is listed with 12 atoms in its primitive cell. On its own mesh of k-points, that structure's gap is 0.8 eV in r²SCAN+rVV10 (a full calculation, which looks between those k-points, may find it up to 1 eV narrower, or closed).", "No moments survive from a start with parallel spins.", "The band gap is indirect, from a point near k = (0, 0.84, 0) to a point near k = (0.19, 1, −0.18). At their nearest, the two edges' k-points lie 0.22 Å⁻¹ apart. The least direct gap lies at a point near k = (0, 0.92, 0). Here k is in the reciprocal axes of the conventional cell."], "on_the_method": {"known_error": "On compounds with a large volume per atom in our tests, it missed measured formation enthalpies by 0.06 eV per atom and volumes by 1.7% on average. Its competing phases and elements may have used any of our builds. Put on one zero, their energies agreed within 0.13 meV per atom in nine of ten, but about one magnetic run in fifty ended in another state."}}, "run_times": {"relaxation_and_ground_state": ["The learned potential PET-MAD, first guess at the structure, which DFT may not use (12 atoms): 14 s on 4 vCPUs (AMD EPYC).", "r²SCAN+rVV10 single point, 3 runs (12 atoms): from 17 s (45 k-points) to 26 s (32 k-points, spin-polarised) on 4 vCPUs (AMD EPYC), summing to 68 s.", "r²SCAN+rVV10 single point, 3 runs (12 atoms): from 15 s to 17 s (both of those: 192 k-points) on 16 vCPUs (AMD EPYC), summing to 48 s.", "r²SCAN+rVV10 relaxation, 4 runs (12 atoms): from 12 s (36 k-points, 5 steps) to 44 s (32 k-points, 14 steps) on 16 vCPUs (AMD EPYC), summing to 1.7 min.", "r²SCAN+rVV10 single point with band energies, 4 runs (12 atoms, 100 k-points): from 13 s (bands at 17 k-points) to 29 s (bands at 150 k-points) on 16 vCPUs (AMD EPYC), summing to 75 s.", "r²SCAN+rVV10+SOC single point with band energies (12 atoms, 45 k-points, bands at 13 k-points): 23 s on 16 vCPUs (AMD EPYC).", "Together these used 71 vCPU-minutes."]}}